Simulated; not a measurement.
{"formula": "HfNiPd6", "space_group": "P4/mmm", "property": "relaxed structure and formation energy", "method": {"name": "r²SCAN", "program": "dft", "known_error": "On magnetic metals in our tests, it missed measured formation enthalpies by 0.08 eV per atom and volumes by 2% on average. Its competing phases and elements may have used any of our builds. Put on one zero, their energies agreed within 0.13 meV per atom in nine of ten, but about one magnetic run in fifty ended in another state."}, "notes": ["A learned potential took the relaxation's first steps, and DFT finished it. No distortion of lower symmetry was looked for, except any that an order of spins or orbitals brings, so the crystal may be unstable against one.", "The values with spin–orbit coupling rest on a further run, with no atom moved and the spins started along c. All the others leave it out.", "The hull is built from a list of measured and predicted phases of these elements, in the same method. Most of those were relaxed by a learned potential and then loosely by DFT, which in a few left the potential's cell as it was.", "In our tests the cohesive energies of 22 transition metals missed by 0.4 eV per atom on average, and a compound carries its elements' errors in proportion.", "The states at the Fermi level are averaged over about 0.1 eV.", "A label such as Pd1 counts that element's sites, in the structure's order.", "The formation energy is relative to hcp Hf, ferromagnetic fcc Ni and fcc Pd (ferromagnetic in r²SCAN, unlike the real metal; the moments lower that metal by about 10 meV per Pd atom).", "Our list of phases has no other structure of this formula, so none was compared.", "A non-collinear magnetic order, of which none was calculated, may be lower.", "r²SCAN can give a metal moments that are too large, or that the real one lacks, and can choose the wrong order."], "structure": {"cell": {"a": 5.55, "c": 3.905}, "sites": [["Hf", "1a", 0, 0, 0], ["Ni", "1c", 0.5, 0.5, 0], ["Pd", "2f", 0, 0.5, 0], ["Pd", "4k", 0.2537, 0.2537, 0.5]], "relaxed_in": "r²SCAN", "before_relaxation": {"source": "a calculated one from the Alexandria database", "space_group": "P4/mmm", "cell": {"a": 5.589, "c": 3.944}, "sites": [["Hf", "1a", 0, 0, 0], ["Ni", "1c", 0.5, 0.5, 0], ["Pd", "2f", 0, 0.5, 0], ["Pd", "4k", 0.2539, 0.2539, 0.5]]}}, "values": {"formation_energy_eV_per_atom": -0.441, "energy_above_hull_meV_per_atom": 49, "cohesive_energy_eV_per_atom": 4.89, "band_gap_eV": 0.0, "states_at_fermi_level_per_eV_per_atom": 0.59, "unenhanced_sommerfeld_coefficient_mJ_per_K2_per_mol_of_atoms": 1.4, "density_g_per_cm3": 12.09, "volume_Å3_per_atom": 15.04, "magnetic_order": "antiferromagnetic", "kind_of_order_is_decided_in_this_method": true, "net_moment_μB_per_formula_unit": 0.0, "formation_energy_with_spin_orbit_eV_per_atom": -0.44, "band_gap_with_spin_orbit_eV": 0.0, "states_at_fermi_level_with_spin_orbit_per_eV_per_atom": 0.59, "dimensions_of_bonding": 3, "is_polar": false, "nearest_neighbours_Å": {"Pd–Pd": 2.73, "Ni–Pd": 2.75, "Hf–Pd": 2.77}, "neighbours": {"Hf": "12 Pd (4 at 2.77 and 8 at 2.79 Å) [cuboctahedron]", "Ni": "12 Pd (8 at 2.75 and 4 at 2.77 Å) [cuboctahedron]", "Pd1": "8 Pd at 2.77 Å, 2 Hf at 2.77 Å and 2 Ni at 2.77 Å [cuboctahedron]", "Pd2": "8 Pd (2 at 2.73, 4 at 2.77 and 2 at 2.82 Å), 2 Ni at 2.75 Å and 2 Hf at 2.79 Å [cuboctahedron]"}, "shortest_distances_of_other_pairs_Å": {"Hf–Hf": 3.91, "Ni–Ni": 3.91, "Hf–Ni": 3.92}, "lowest_mixture_of_other_formulas": [{"formula": "HfPd5", "space_group": "Cmmm", "share_of_atoms": 0.5, "formation_energy_eV_per_atom": -0.64, "structure_is_from": "the Materials Project"}, {"formula": "HfPd8", "space_group": "I4/mmm", "share_of_atoms": 0.375, "formation_energy_eV_per_atom": -0.453, "structure_is_from": "Alexandria"}, {"formula": "Ni", "share_of_atoms": 0.125}], "energy_above_that_mixture_meV_per_atom": 49}, "run_times": {"relaxation_and_ground_state": ["The learned potential PET-OMat, first guess at the structure, which DFT may not use (8 atoms): 8 s on 4 vCPUs (Intel Xeon).", "r²SCAN single point, 8 runs: from 8 s (8 atoms, 350 k-points, light settings) to 78 s (8 atoms, 784 k-points, spin-polarised) on 4 vCPUs (Intel Xeon), summing to 5.1 min.", "r²SCAN single point, 3 runs (16 atoms, spin-polarised): from 26 s (400 k-points) to 38 s (180 k-points, light settings) on 16 vCPUs (Intel Xeon), summing to 97 s.", "r²SCAN relaxation, 2 runs (spin-polarised): 17 s (8 atoms, 300 k-points, 4 steps) and 50 s (16 atoms, 400 k-points, 5 steps) on 16 vCPUs (Intel Xeon).", "r²SCAN single point (16 atoms, 192 k-points, spin-polarised, light settings): 61 s on 4 vCPUs (Intel Xeon).", "r²SCAN single point with band energies (16 atoms, 400 k-points, bands at 118 k-points, spin-polarised): 81 s on 16 vCPUs (Intel Xeon).", "r²SCAN single point with density of states (16 atoms, 108 k-points, 864-point k-mesh for the density of states, spin-polarised): 36 s on 16 vCPUs (Intel Xeon).", "r²SCAN+SOC single point with density of states (16 atoms, 108 k-points, 864-point k-mesh for the density of states): 2.0 min on 16 vCPUs (Intel Xeon).", "Together these used 2.2 vCPU-hours."]}}